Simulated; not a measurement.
{"formula": "Cs2TlAlF6", "space_group": "Fm-3m", "property": "relaxed structure and formation energy", "method": {"name": "r²SCAN", "program": "our DFT code", "known_error": "On oxides and halides in our tests, it missed measured formation enthalpies by 0.07 eV per atom and volumes by 1% on average. Its competing phases and elements may have used any of our builds. Put on one zero, their energies agreed within 0.13 meV per atom in nine of ten, but about one magnetic run in fifty ended in another state."}, "notes": ["A learned potential took the relaxation's first steps, and DFT finished it. No distortion of lower symmetry was looked for, except any that an order of spins or orbitals brings, so the crystal may be unstable against one.", "The values with spin–orbit coupling rest on a further run, with no atom moved. All the others leave it out. In our tests on six compounds, our DFT code and VASP differed by 0.01 eV per atom on average in the coupling's effect on the formation energy.", "The hull is built from a list of measured and predicted phases of these elements, in the same method. Most of those were relaxed by a learned potential and then loosely by DFT, which in a few left the potential's cell as it was.", "Without spin–orbit coupling, which lowers free atoms of Tl, Pb, Bi and Po, the cohesive energy is too high.", "The formation energy is relative to bcc Cs, hcp Tl, fcc Al and F₂ molecules.", "Our list of phases has no other structure of this formula, so none was compared.", "The relaxed crystal is itself among the listed phases, one from the Materials Project.", "Without spin–orbit coupling, the gap in r²SCAN of a halide of Tl or Pb is typically about 10% too narrow.", "With spin–orbit coupling a gap in r²SCAN is usually too narrow, so it needn't be nearer the real one than the gap without."], "values": {"formation_energy_eV_per_atom": -3.208, "energy_above_hull_meV_per_atom": 0, "cohesive_energy_eV_per_atom": 4.44, "band_gap_eV": 6.08, "gap_is_direct": false, "least_direct_gap_eV": 6.32, "density_g_per_cm3": 5.49, "volume_Å3_per_atom": 18.49, "magnetic_order": "none", "formation_energy_with_spin_orbit_eV_per_atom": -3.189, "band_gap_with_spin_orbit_eV": 5.36, "least_direct_gap_with_spin_orbit_eV": 5.77, "dimensions_of_bonding": 3, "is_polar": false, "nearest_neighbours_Å": {"Al–F": 1.82, "Tl–F": 2.7, "Cs–F": 3.23}, "neighbours": {"Cs": "12 F at 3.23 Å [distorted CsF₁₂ cuboctahedron]", "Tl": "6 F at 2.70 Å [TlF₆ octahedron]", "Al": "6 F at 1.82 Å [AlF₆ octahedron]", "F": "1 Al at 1.82 Å, 1 Tl at 2.70 Å (Al–F–Tl 180°) and 4 Cs at 3.23 Å"}, "shortest_distances_of_other_pairs_Å": {"Cs–Tl": 3.92, "Cs–Al": 3.92}, "lowest_mixture_of_other_formulas": [{"formula": "Cs3AlF6", "space_group": "I4/m", "share_of_atoms": 0.667, "formation_energy_eV_per_atom": -3.418, "structure_is_by_analogy": true}, {"formula": "Tl3AlF6", "space_group": "Pnma", "share_of_atoms": 0.333, "formation_energy_eV_per_atom": -2.735, "structure_is_by_analogy": true}], "energy_above_that_mixture_meV_per_atom": -18}, "structure": {"cell": {"a": 9.043}, "sites": [["Cs", "8c", 0.25, 0.25, 0.25], ["Tl", "4a", 0, 0, 0], ["Al", "4b", 0.5, 0.5, 0.5], ["F", "24e", 0.2985, 0, 0]], "relaxed_in": "r²SCAN", "before_relaxation": {"source": "a calculated one from the Materials Project", "space_group": "Fm-3m", "cell": {"a": 9.207}, "sites": [["Cs", "8c", 0.25, 0.25, 0.25], ["Tl", "4a", 0, 0, 0], ["Al", "4b", 0.5, 0.5, 0.5], ["F", "24e", 0.299, 0, 0]]}}, "notes_on_the_results": {"notes": ["Through its 6 F, Tl shares corners with 6 Al. Through its 6 F, Al shares corners with 6 Tl. That count leaves out Cs.", "No moments survive from a start with parallel spins.", "The band gap is indirect, from X to a point near k = (0.43, 0, 0). The least direct gap lies at a point near k = (0.76, 0, 0). Here k is in the reciprocal axes of the conventional cell."]}, "run_times": {"relaxation_and_ground_state": ["Our DFT code, r²SCAN single point, 3 runs (10 atoms): from 3 s (3×3×3 k-mesh) to 5 s (6×6×6 k-mesh) on 4 vCPUs (AMD EPYC), summing to 13 s.", "Our DFT code, r²SCAN relaxation (10 atoms, 4×4×4 k-mesh, 5 steps): 6 s on 4 vCPUs (AMD EPYC).", "Our DFT code, r²SCAN single point with band energies, 3 runs (10 atoms, 4×4×4 k-mesh): from 5 s (bands at 33 k-points) to 6 s (bands at 27 k-points) on 4 vCPUs (AMD EPYC), summing to 16 s.", "Our DFT code, r²SCAN+SOC single point with band energies (10 atoms, 3×3×3 k-mesh, bands at 10 k-points): 5 s on 4 vCPUs (AMD EPYC).", "Our DFT code, r²SCAN+SOC single point with band energies (10 atoms, 3×3×3 k-mesh, with a search for the band edges over many further k-points): 6 s on 16 vCPUs (AMD EPYC).", "Together these used 4.3 vCPU-minutes."]}}